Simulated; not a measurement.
{"formula": "Rb2PdSb2", "space_group": "Cmcm", "property": "refractive index and optical absorption", "method": {"name": "r²SCAN+rVV10 by independent particles, moved to HSE06's gap, without excitons, local fields, phonons or spin–orbit coupling", "program": "dft", "known_error": "In our tests on 54 crystals with direct gaps over 1.2 eV, it missed the refractive index measured below the gap by 3% on average, while Abbe numbers were about a quarter too high, and absorption near the edge was often only half the measured."}, "notes": ["If p, d or f levels of Sb form a band edge, spin–orbit coupling mixes them, which can brighten a weak or forbidden transition, though not one that parity forbids.", "The onsets share the error of HSE06's gap. In our tests on nine compounds of Pd, Pt or Ir without moments, none an oxide, fluoride or chloride, HSE06 missed the measured gap by 0.3 eV on average, either way.", "Coordinates of k are in the reciprocal axes of the conventional cell.", "The remaining notes are on the crystal's structure and ground state.", "Without spin–orbit coupling, a narrow gap in r²SCAN+rVV10 of a compound of Sb, Te, Hg or Tl can be too wide as well as too narrow."], "values": {"refractive_index_at_long_wavelengths": 3.08, "electronic_permittivity": 9.5, "refractive_index_at_589_nm": 3.82, "refractive_index_at_589_nm_by_polarisation": {"along a": 3.07, "along b": 3.92, "along c": 4.36}, "birefringence_at_long_wavelengths": 0.343, "birefringence_at_589_nm": 1.282, "abbe_number": null, "onset_of_direct_absorption_at_1_per_μm_eV": 1.56, "onset_above_band_gap_eV": 0.29, "onset_of_direct_absorption_at_10_per_μm_eV": 1.63, "direct_absorption_at_589_nm_per_μm": 54, "efficiency_of_an_ideal_solar_cell_0.5_μm_thick_by_direct_absorption_percent": 23.9}, "structure": {"cell": {"a": 7.161, "b": 14.882, "c": 6.51}, "sites": [["Rb", "4c", 0, 0.1972, 0.25], ["Rb", "4c", 0, 0.599, 0.25], ["Pd", "4a", 0, 0, 0], ["Sb", "8g", 0.1959, 0.8939, 0.25]], "relaxed_in": "r²SCAN+rVV10", "starting_structure": "a calculated one, made by putting other elements into a structure from the Materials Project or the Crystallography Open Database and relaxing it with the learned potential PET-OMat"}, "ground_state": {"method": "r²SCAN+rVV10", "program": "dft", "energy_above_hull_meV_per_atom": 0, "magnetic_order": "none"}, "notes_on_the_results": {"notes": ["Every transition is moved up by 0.47 eV, which makes the least direct gap 1.56 eV, as in HSE06. The band gap in HSE06 is 1.27 eV, and without phonons nothing is absorbed between the two.", "The transition across r²SCAN+rVV10's least direct gap, at a point near k = (0.49, 0, 0), is forbidden or nearly so: its Kane energy 2|p|²/m is under 0.01 eV. The first transition at that point whose mean Kane energy is 1 eV or more lies 0.08 eV higher. But absorption is strong just above that gap, so the transition across the least direct gap doesn't describe the edge.", "The polarisations' onsets lie close together: their spread, from where one reaches 1 per μm to where all do, is 0.02 eV.", "Up to 9 eV, the mean ε₂, smoothed by 0.1 eV, has peaks of 18 at 2.1 eV, 6.5 at 3.4 eV and 6.5 at 4.3 eV.", "Light of 589 nm lies above the direct gap, so the index there is the real part of a complex one, which we haven't tested and which can change fast with the wavelength. The mean index doesn't rise from 656 nm to 486, where it is 4.56 and 2.28, so it has no Abbe number.", "Sunlight (AM1.5G) offers 36.7 mA/cm² above the band gap of 1.27 eV, of which a film 500 nm thick on a mirror, with no reflection at its front, absorbs 26.9 by direct transitions. With only the radiative loss of a perfect absorber with that gap, a film's efficiency would be 23.9%."]}, "run_times": {"this_property": ["HSE06 single point with band energies (10 atoms, 48 k-points, bands at 6 k-points): 32 s on 16 vCPUs (Intel Xeon 6975P-C).", "r²SCAN+rVV10 single point with independent-particle optics (10 atoms, 48 k-points, 136 bands, k·p interpolation between the k-points): 1.9 min on 4 vCPUs (Intel Xeon).", "r²SCAN+rVV10 single point with independent-particle optics (10 atoms, 48 k-points, 1 k-point for the optics, 28 empty bands): 41 s on 4 vCPUs (Intel Xeon).", "Together these used 19 vCPU-minutes."]}}